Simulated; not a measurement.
{"formula": "HgC4N3H5Cl2", "space_group": "P2_1/m", "property": "Seebeck coefficient against doping and temperature", "of": {"carriers": "holes"}, "method": {"name": "Boltzmann equation at a constant relaxation time, on r²SCAN's bands with spin–orbit coupling and without rVV10", "program": "The DFT code and BoltzTraP2 26.3.1", "known_error": "In our only tests with gaps over 1 eV in r²SCAN, on three oxides and TiCoSb, whose gaps reach 2.2 eV, it fell short of all 14 measured coefficients, typically by a third. Our checks add no k-points between the lines that a note describes, so a value can occasionally be off by several times what they show, above all where many bands cross near an edge, as in a supercell."}, "notes": ["Each mass is that of one parabolic band with as many holes and the same conductivity or Seebeck coefficient.", "The values without an axis are for grains of all orientations side by side. In so low a symmetry the axes are the conductivity's principal ones, which are found anew at each doping and temperature.", "While one sign of carrier conducts, the coefficient depends on how the relaxation time changes with energy, and not on its length. The second set of values has scattering in proportion to the density of states, which in doped crystals missed measurements by more, nearly always falling short, and sometimes had the wrong sign.", "Doping only moves the Fermi level in the static crystal's bands, which is crude at 10²¹ per cm³. Phonon drag and polarons are left out, and whether the crystal can be so doped or so heated isn't calculated.", "The remaining notes are on the crystal's structure and ground state.", "The gap in r²SCAN+rVV10 is typically 20 to 30% too narrow, by our tests."], "caution": "Some of these results are doubtful; see the notes after them.", "values": {"net_doping_per_cm3": [1e+18, 1e+19, 1e+20, 1e+21], "seebeck_coefficient_microvolt_per_K": {"300 K": [622, 425, 238, 106], "600 K": [748, 550, 354, 178], "900 K": [806, 607, 410, 219]}, "seebeck_coefficient_with_scattering_by_density_of_states_microvolt_per_K": {"300 K": [545, 348, 160, 15], "600 K": [655, 457, 262, 91], "900 K": [732, 534, 338, 159]}, "seebeck_coefficient_by_axis_microvolt_per_K": {"best conducting": {"300 K": [625, 427, 239, 94], "600 K": [739, 541, 345, 166], "900 K": [798, 600, 403, 213]}, "second": {"300 K": [594, 397, 210, 183], "600 K": [808, 611, 419, 242], "900 K": [849, 650, 452, 252]}, "third": {"300 K": [660, 464, 288, 89], "600 K": [721, 522, 322, 126], "900 K": [754, 556, 358, 166]}}, "conductivity_over_relaxation_time_1e18_per_ohm_m_s": {"300 K": [0.017, 0.17, 1.7, 13], "600 K": [0.012, 0.12, 1.2, 9.8], "900 K": [0.0089, 0.089, 0.88, 8.0]}, "conductivity_over_relaxation_time_by_axis_1e18_per_ohm_m_s": {"best conducting": {"300 K": [0.041, 0.41, 4.0, 30], "600 K": [0.027, 0.27, 2.6, 22], "900 K": [0.019, 0.19, 1.9, 17]}, "second": {"300 K": [0.0078, 0.078, 0.71, 5.1], "600 K": [0.0055, 0.055, 0.55, 5.7], "900 K": [0.0054, 0.054, 0.54, 5.4]}, "third": {"300 K": [0.0034, 0.034, 0.33, 3.1], "600 K": [0.0031, 0.031, 0.3, 2.1], "900 K": [0.0019, 0.019, 0.18, 1.5]}}, "fermi_level_below_the_valence_band_top_eV": {"300 K": [-0.12, -0.06, 0.01, 0.1], "600 K": [-0.32, -0.2, -0.08, 0.06], "900 K": [-0.54, -0.36, -0.18, 0.01]}, "conductivity_mass_in_electron_masses": {"300 K": [1.6, 1.6, 1.7, 2.2], "600 K": [2.4, 2.4, 2.4, 2.9], "900 K": [3.2, 3.2, 3.2, 3.5]}, "seebeck_mass_in_electron_masses": {"300 K": [2.7, 2.7, 2.9, 3.8], "600 K": [3.6, 3.6, 3.6, 4.0], "900 K": [3.7, 3.7, 3.7, 3.8]}, "highest_power_factor_over_relaxation_time_1e10_W_per_m_K2_s": {"300 K": 14, "600 K": 31, "900 K": 38}, "doping_at_that_power_factor_per_cm3": {"300 K": 1e+21, "600 K": 1e+21, "900 K": 1e+21}, "seebeck_coefficient_at_that_power_factor_microvolt_per_K": {"300 K": 106, "600 K": 178, "900 K": 219}, "gap_of_these_bands_eV": 2.85}, "structure": {"cell": {"a": 3.756, "b": 13.801, "c": 7.025, "beta": 96.64}, "sites": [["Hg", "2a", 0, 0, 0], ["C", "2e", 0.0674, 0.25, 0.083], ["C", "2e", 0.8635, 0.25, 0.4391], ["C", "4f", 0.0861, 0.6646, 0.6581], ["N", "2e", 0.1791, 0.25, 0.9094], ["N", "4f", 0.012, 0.1636, 0.1656], ["H", "2e", 0.7842, 0.25, 0.582], ["H", "4f", 0.128, 0.5946, 0.5943], ["H", "4f", 0.2663, 0.1872, 0.8559], ["Cl", "4f", 0.4781, 0.555, 0.2532]], "relaxed_in": "r²SCAN+rVV10", "starting_structure": "a measured one from the Crystallography Open Database"}, "ground_state": {"method": "r²SCAN+rVV10", "program": "dft", "energy_above_hull_meV_per_atom": 184, "magnetic_order": "none"}, "notes_on_the_results": {"notes": ["The bands have a gap of 2.85 eV, against a gap of 2.88 eV without spin–orbit coupling.", "The sums count the calculated bands' states within 1.2 eV of the band edges, with BoltzTraP2's limit on the Fermi function's argument (fd._FD_XMAX) set to 60. For the second set, our script finds the mean squared velocity at each energy in bins of 0.005 meV, on up to eight randomly shifted k-meshes.", "BoltzTraP2 interpolated the bands from 1,548 k-points that symmetry leaves distinct, and misses further points near the edges by about 1 meV. The crystal's lattice planes lie up to 13.8 Å apart, so each k-point near a band edge was put on a line of 16 across the zone, at right angles to those planes. As a check, the sums were repeated with lines of half as many, and with a Fourier series that is smoother from one line to the next, each time with other random shifts. That changes the given tables of Seebeck coefficients and conductivities by 3% or less, with a coefficient's size taken as at least 86 μV/K and at most 500.", "The highest power factor is sought among the dopings of 10¹⁷ to 10²¹ per cm³ that give the coefficient the carriers' own sign, and leave the Fermi level within 0.5 eV of the gap. At 300, 600 and 900 K it is still rising at one of those limits."]}, "run_times": {"this_property": ["r²SCAN single point (30 atoms, 36 k-points): 15 s on 4 vCPUs (AMD EPYC).", "r²SCAN single point (30 atoms, 112 k-points): 12 s on 16 vCPUs (AMD EPYC).", "r²SCAN single point with band energies (30 atoms, 36 k-points, bands at 73 k-points): 17 s on 16 vCPUs (AMD EPYC).", "r²SCAN single point with band energies (30 atoms, 36 k-points, bands at 5 k-points): 16 s on 4 vCPUs (AMD EPYC).", "r²SCAN+SOC single point with band energies, 3 runs (30 atoms, 36 k-points): from 26 s (bands at 44 k-points) to 87 s (bands at 196 k-points) on 16 vCPUs (AMD EPYC), summing to 2.7 min.", "r²SCAN+SOC single point with band energies, 5 runs (30 atoms, 36 k-points): from 89 s to 11 min (both of those: bands at 245 k-points) on 16 vCPUs (Intel Xeon), summing to 26 min.", "BoltzTraP2, band interpolation and Boltzmann transport, 3 runs (30 atoms, 10 bands): from 19 s (822 irreducible k-points) to 63 s (1,548 irreducible k-points) on 4 vCPUs (AMD EPYC), summing to 2.2 min.", "Together these used 8.0 vCPU-hours."]}}